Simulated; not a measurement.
{"formula": "EuNpP2", "space_group": "R-3m", "property": "relaxed structure and formation energy", "method": {"name": "r²SCAN", "program": "dft", "known_error": "On compounds of Pa to Cm in our tests, with or without rVV10, it missed over 50 measured formation enthalpies by 0.07 to 0.08 eV per atom and 147 volumes by 2.2% on average."}, "notes": ["A learned potential took the relaxation's first steps, and DFT finished it. No distortion of lower symmetry was looked for, except any that an order of spins or orbitals brings, so the crystal may be unstable against one.", "The values with spin–orbit coupling rest on a further run, with no atom moved and the spins started along c. All the others leave it out. With Pa to Cm we haven't tested the coupling's effect on the formation energy against measurement, and it can differ much between functionals and between programs.", "The hull is built from a list of measured and predicted phases of these elements, in the same method. Most of those were relaxed by a learned potential and then loosely by DFT, which in a few left the potential's cell as it was.", "In our tests the cohesive energies of Th to Cm missed by up to 1 eV per atom.", "The states at the Fermi level are averaged over about 0.1 eV.", "Our list of phases has no other structure of this formula, so none was compared.", "r²SCAN puts Eu's filled 4f levels too high, which narrows the gap of a compound of divalent Eu or closes it, and its volume can be 5% too small.", "A partly filled 5f shell has several states in r²SCAN, and a calculation can end in one that is up to 0.1 eV per atom above the lowest, with another gap and another ranking of the magnetic orders. In our tests, r²SCAN's volumes for metals with moments on uranium, plutonium or americium ran from 6% too small to 15% too large.", "The moments on neptunium are the spins alone, without the orbital moment, which opposes the spin and is usually as large or larger. The real moments on neptunium, and their order, may be quite different, and in many such metals they vanish.", "Neptunium has no stable isotope, so this crystal is radioactive.", "DFT can miss strong correlation in the 5f bands of neptunium, so the real states at the Fermi level may be quite different.", "r²SCAN can give a metal moments that are too large, or that the real one lacks, and can choose the wrong order."], "structure": {"cell": {"a": 4.094, "c": 20.455}, "sites": [["Eu", "3a", 0, 0, 0], ["Np", "3b", 0, 0, 0.5], ["P", "6c", 0, 0, 0.2442]], "relaxed_in": "r²SCAN", "before_relaxation": {"source": "a guess, made by putting other elements into another crystal's structure, and relaxing or resizing it with learned potentials", "space_group": "R-3m", "cell": {"a": 4.091, "c": 20.296}, "sites": [["Eu", "3a", 0, 0, 0], ["Np", "3b", 0, 0, 0.5], ["P", "6c", 0, 0, 0.2439]]}}, "values": {"formation_energy_eV_per_atom": -1.501, "energy_above_hull_meV_per_atom": 0, "cohesive_energy_eV_per_atom": 4.83, "band_gap_eV": 0.0, "states_at_fermi_level_per_eV_per_atom": 1.22, "unenhanced_sommerfeld_coefficient_mJ_per_K2_per_mol_of_atoms": 2.87, "density_g_per_cm3": 7.57, "volume_Å3_per_atom": 24.74, "magnetic_order": "ferromagnetic", "kind_of_order_is_decided_in_this_method": true, "net_moment_μB_per_formula_unit": 10.0, "formation_energy_with_spin_orbit_eV_per_atom": -1.5, "band_gap_with_spin_orbit_eV": 0.0, "states_at_fermi_level_with_spin_orbit_per_eV_per_atom": 1.36, "dimensions_of_bonding": 3, "is_polar": false, "nearest_neighbours_Å": {"Np–P": 2.85, "Eu–P": 2.99}, "neighbours": {"Eu": "6 P at 2.99 Å [EuP₆ octahedron, angles 87 to 93°]", "Np": "6 P at 2.85 Å [NpP₆ octahedron]", "P": "3 Np at 2.85 Å and 3 Eu at 2.99 Å"}, "lowest_mixture_of_other_formulas": [{"formula": "Eu2NpP3", "space_group": "Immm", "share_of_atoms": 0.5, "formation_energy_eV_per_atom": -1.427, "structure_is_by_analogy": true}, {"formula": "EuNp2P3", "space_group": "Immm", "share_of_atoms": 0.5, "formation_energy_eV_per_atom": -1.497, "structure_is_by_analogy": true}], "energy_above_that_mixture_meV_per_atom": -39}, "notes_on_the_results": {"notes": ["Through its 6 P, Eu shares edges with 6 Eu and 6 Np, and corners with 6 Np. Through its 6 P, Np shares edges with 6 Eu and 6 Np, and corners with 6 Eu.", "The formation energy is relative to distorted bcc Eu (antiferromagnetic in r²SCAN), α-Np and black P (measured enthalpies usually start from red P or else from white P, which lies higher).", "The relaxed crystal is itself among the listed phases, one built by analogy with a form of EuNpAs₂."]}, "run_times": {"relaxation_and_ground_state": ["The learned potential PET-OMat, first guess at the structure, which DFT may not use (4 atoms): 6 s on 4 vCPUs (AMD EPYC).", "r²SCAN single point, 6 runs (spin-polarised): from 23 s (4 atoms, 108 k-points) to 1.7 min (8 atoms, 256 k-points, light settings) on 4 vCPUs (Intel Xeon), summing to 6.0 min.", "r²SCAN single point, 6 runs (spin-polarised): from 78 s (8 atoms, 250 k-points, light settings) to 6.2 min (16 atoms, 200 k-points, light settings) on 16 vCPUs (Intel Xeon), summing to 14 min.", "r²SCAN relaxation, 3 runs (spin-polarised): from 69 s (4 atoms, 500 k-points, 7 steps) to 4.0 min (8 atoms, 1,024 k-points, 7 steps) on 16 vCPUs (Intel Xeon), summing to 6.9 min.", "r²SCAN single point with band energies, 2 runs (4 atoms, 2,048 k-points, spin-polarised): 41 s (bands at 213 k-points) and 77 s (bands at 8 k-points) on 16 vCPUs (Intel Xeon).", "r²SCAN single point with density of states (4 atoms, 1,372 k-points, spin-polarised): 60 s on 16 vCPUs (Intel Xeon).", "r²SCAN+SOC single point with density of states (4 atoms, 1,372 k-points): 3.8 min on 16 vCPUs (Intel Xeon).", "Together these used 7.8 vCPU-hours."]}}